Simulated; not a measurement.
{"formula": "Ba2YGaTe5", "space_group": "Cmc2_1", "property": "relaxed structure and ground state", "method": {"name": "vdW-DF3-opt2", "program": "VASP 6.6.1", "in_general": "The crystal is relaxed with density functional theory in VASP, a plane-wave PAW code, using vdW-DF3-opt2, a nonlocal van der Waals functional, with spin. DFT starts from a learned potential's guess (PET-MAD or PET-OMat) where that lies near the starting structure, and from the starting structure too where the guess goes far. A few collinear magnetic orders are tried wherever a moment survives, and the relaxation keeps the starting symmetry unless such an order lowers it. All this is at 0 K, for perfectly ordered crystals, without zero-point energy, spin–orbit coupling or a Hubbard U. VASP gives the energies, forces and stresses, and our own optimiser moves the atoms and the cell, with the stress corrected for the finite cutoff.", "caveats": ["Spin–orbit coupling, which is left out, may narrow or close this gap. In our tests on 257 tellurides, pooled over methods from PBE and r²SCAN to hybrids and G₀W₀, it took 0.2 eV off the gap in the median, and up to 0.6."]}, "values": {"volume_Å3_per_atom": 34.87, "density_g_per_cm3": 5.67, "formation_energy_eV_per_atom": -1.337, "band_gap_eV": 0.26, "least_direct_gap_eV": 0.26, "magnetic_order": "none"}, "structure": {"cell": {"a": 4.476, "b": 20.059, "c": 13.982}, "sites": [["Ba", "4a", 0, 0.1206, 0], ["Ba", "4a", 0, 0.1278, 0.3637], ["Y", "4a", 0, 0.2054, 0.6651], ["Ga", "4a", 0, 0.4415, 0.2571], ["Te", "4a", 0, 0.0451, 0.6453], ["Te", "4a", 0, 0.2957, 0.0189], ["Te", "4a", 0, 0.312, 0.3201], ["Te", "4a", 0, 0.3539, 0.6805], ["Te", "4a", 0, 0.4973, 0.9217]], "relaxed_in": "vdW-DF3-opt2", "starting_structure": "a measured one from the Crystallography Open Database", "before_relaxation": {"space_group": "Cmc2_1", "cell": {"a": 4.441, "b": 20.035, "c": 14.053}, "sites": [["Ba", "4a", 0, 0.1209, 0], ["Ba", "4a", 0, 0.1275, 0.3618], ["Y", "4a", 0, 0.2049, 0.6622], ["Ga", "4a", 0, 0.4413, 0.2583], ["Te", "4a", 0, 0.0449, 0.6501], ["Te", "4a", 0, 0.296, 0.0171], ["Te", "4a", 0, 0.3128, 0.3164], ["Te", "4a", 0, 0.3527, 0.6797], ["Te", "4a", 0, 0.4982, 0.919]]}}, "measured": ["Measured at 153 K: a = 4.441 Å, b = 20.035 Å and c = 14.053 Å (Yin et al., Inorganic Chemistry, 2012; COD 4330899). The relaxed volume is 0.4% larger. In the measured cell, the relaxed fractional coordinates put every atom within 0.08 Å of its measured place."], "notes_on_the_results": {"notes": ["Relaxed Ba₂YGaTe₅: space group Cmc2_1, 18 atoms in the primitive cell, 34.87 Å³ per atom, 5.67 g/cm³", "Neighbours: Ba1 has 8 Te at 3.41 to 3.89 Å. Ba2 has 8 Te (7 at 3.42 to 3.74 and 1 at 4.27 Å) [1 more Te at 4.62 Å]. Y has 6 Te at 2.99 to 3.23 Å [YTe₆ octahedron, angles 86 to 95°]. Ga has 4 Te (1 at 2.61 and 3 at 2.74 Å) [GaTe₄ tetrahedron, angles 99 to 117°]. Te1 has 2 Ga at 2.74 Å (109° apart), 1 Y at 3.23 Å and 2 Ba at 3.89 and 4.27 Å. Te2 has 2 Y at 3.03 Å (95° apart) and 3 Ba (2 at 3.48 and 1 at 3.52 Å). Te3 has 1 Ga at 2.74 Å, 2 Y at 3.13 Å and 3 Ba (2 at 3.63 and 1 at 3.74 Å). Te4 has 1 Y at 2.99 Å and 4 Ba (2 at 3.41 and 2 at 3.42 Å). Te5 has 1 Ga at 2.61 Å and 4 Ba (2 at 3.46 and 2 at 3.51 Å). The shortest Y–Ga distance is 3.92 Å.", "Formation energy: −1.337 eV per atom, from bcc Ba (space group Im-3m), hcp Y (space group P6_3/mmc), α-Ga (space group Cmce) and trigonal Te (space group P3_121).", "Magnetism: no moments survive from a start with parallel spins.", "Band gap (vdW-DF3-opt2): 0.26 eV, direct, at Γ. Spin–orbit coupling, which is left out, may narrow or close this gap. In our tests on 257 tellurides, pooled over methods from PBE and r²SCAN to hybrids and G₀W₀, it took 0.2 eV off the gap in the median, and up to 0.6."]}, "run_times": {"this_calculation": ["VASP, vdW-DF3-opt2 single point, 3 runs (18 atoms): from 3.2 min (10 k-points, spin-polarised, light settings) to 5.7 min (80 k-points) on 32 vCPUs, summing to 14 min.", "The learned potential PET-OMat, finite-difference Hessian to precondition DFT's relaxation (18 atoms): 9 s on 4 vCPUs (Intel Xeon).", "VASP, vdW-DF3-opt2 relaxation (18 atoms, 20 k-points, 19 steps): 39 min on 32 vCPUs (AMD EPYC).", "VASP, vdW-DF3-opt2 single point with band energies (18 atoms, 40 k-points, bands at 82 k-points): 16 min on 32 vCPUs (AMD EPYC).", "Together these used 36 vCPU-hours."]}}